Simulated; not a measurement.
{"formula": "Zr3RhPd2Zn3", "space_group": "P-62m", "property": "orbital make-up of the electronic states", "method": {"name": "r²SCAN, with Löwdin's projections of the states", "program": "our DFT code", "known_error": "In our tests on 61 crystals, our DFT code and VASP agreed within 0.05 eV on a centre and 1 point on a share nine times in ten, but another choice of orbitals often changes a share by 10 to 60% of itself, and typically moves a centre by 0.1 eV, or by 0.3 for an early metal's d and 0.7 for a metal's p."}, "notes": ["Our DFT code projects the states on free atoms' orbitals, made orthogonal by Löwdin's method, and our own script averages over energy, so counts and shares are approximate.", "A shell's centre is the mean energy of the middle 80% of its filled states, over all its element's atoms, and its marks are the means around their 10% and 90% points. Its count includes its share of the bonds, so a formally empty shell has one too.", "In our tests against measurement (in arXiv:1505.05245 and arXiv:2007.11150), r²SCAN put the d states of Zn and Cd 1.6 to 3.2 eV too high.", "Energies are from the Fermi level, and states are counted down to −12 eV, or −17 for Zr 4d and Zn 3d. A shell may have gaps between its marks, so its centre is a mean and needn't be a level. Weight in a distant band can pull a mark far out, and the centre too.", "Densities of states are of both spins, and are converged to about 5%, except beside narrow peaks and in dips. Those at the Fermi level are averaged over about 0.1 eV, so beside a steep edge they take in its tail.", "The rest of the states lies in shells that aren't named, such as most elements' outer s, or in no orbital, as between the atoms. Most metals' empty p shells aren't projected on, so their neighbours' counts and shares take in part of that weight."], "structure": {"cell": {"a": 7.301, "c": 3.31}, "sites": [["Zr", "3f", 0.3811, 0, 0], ["Rh", "1a", 0, 0, 0], ["Pd", "2d", "1/3", "2/3", 0.5], ["Zn", "3g", 0.7209, 0, 0.5]], "relaxed_in": "r²SCAN", "starting_structure": "a calculated one from the Open Quantum Materials Database"}, "values": {"filled_shells": {"Zr 4d": {"electrons_per_atom": 3.2, "centre_eV": -2.28, "lower_mark_eV": -5.4, "upper_mark_eV": -0.3}, "Rh 4d": {"electrons_per_atom": 8.6, "centre_eV": -2.65, "lower_mark_eV": -4.5, "upper_mark_eV": -1.5}, "Pd 4d": {"electrons_per_atom": 9.2, "centre_eV": -3.97, "lower_mark_eV": -5.1, "upper_mark_eV": -2.8}, "Zn 3d": {"electrons_per_atom": 9.9, "centre_eV": -7.25, "lower_mark_eV": -7.4, "upper_mark_eV": -6.9}}, "states_at_the_fermi_level_per_eV_per_atom": 0.64, "mean_states_per_eV_per_atom_in_ranges_from_the_fermi_level": {"−1.5 to 0 eV": 0.52, "−0.3 to 0 eV": 0.74, "0 to 0.3 eV": 0.69, "0 to 1.5 eV": 0.53}, "shares_at_the_fermi_level_percent": {"Zr 4d": 58, "Rh 4d": 7, "Pd 4d": 5, "Zn 3d": 1, "the rest": 29}, "states_at_the_fermi_level_per_eV_per_atom_of_its_element": {"Zr 4d": 1.12, "Rh 4d": 0.39, "Pd 4d": 0.15, "Zn 3d": 0.011}}, "ground_state": {"method": "r²SCAN", "program": "our DFT code", "energy_above_hull_meV_per_atom": 40, "magnetic_order": "none"}, "notes_on_the_results": {"notes": ["Within 1.5 eV of the Fermi level the density of states, per eV and atom and averaged over about 0.1 eV, is highest (0.99) at +0.90 eV. It stays above half of that from −0.78 to +1.03 eV. Within 1.5 eV of the Fermi level it is lowest (0.028) at +1.30 eV."]}, "run_times": {"this_property": ["Our DFT code, r²SCAN single point with density of states (9 atoms, 396 k-points, 2,420-point k-mesh for the density of states): 24 s on 16 vCPUs (AMD EPYC)."]}}